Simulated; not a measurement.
{"formula": "CsV(SO4)2", "space_group": "P-3", "property": "infrared spectrum", "method": {"name": "r²SCAN+U (U = 1 eV on V), from the harmonic vibrations at Γ and the Born charges, with those charges from Berry phases, and with the electronic permittivity in HSE06", "program": "dft", "known_error": "In our tests of r²SCAN on 200 measured infrared and Raman lines of 41 crystals, half of the frequencies were within 1.6% and nine in ten within 7%, soft ones worst, but no intensity was compared with a measurement; none of those tests was on a magnet."}, "notes": ["In our tests HSE06's electronic permittivity was 5% below the measured one in MnO, and 7 to 25% below PBEsol+U's in four oxides.", "By symmetry, the optical modes are 5Ag + 5Eg, seen in Raman spectra alone; and 6Au + 6Eu, seen in infrared spectra alone.", "Only a few kinds of bond are examined in naming a mode's motion, so it may also stretch others.", "The lines are at their harmonic, transverse frequencies. Stability away from Γ wasn't calculated. Intensities are areas, averaged over directions and for a mole of the formula as it's written. A relative one has the largest as 100, and is null where symmetry forbids the line. Brackets give the direction of the field that is absorbed. Only the main shares of the kinetic energy are given.", "The remaining notes are on the crystal's structure and ground state.", "In our tests on oxides, the gap in r²SCAN with a U missed measured ones by 0.5 eV on average, and was about as often too wide as too narrow.", "r²SCAN+U can choose the wrong magnetic order, or give one to a crystal that really has none."], "caution": "The crystal's structure or ground state is in some doubt; see the notes after the results.", "values": {"infrared_active_lines": 12, "strongest_line_cm-1": 1025, "its_intensity_km_per_mol": 5621, "total_intensity_km_per_mol": 9932, "highest_polar_longitudinal_frequency_cm-1": 1273, "lines": [{"frequency_cm-1": 66, "symmetry": "Eu (⊥ c)", "relative_intensity": 0, "raman_active": false, "kinetic_energy": "Cs 61%, O 22%"}, {"frequency_cm-1": 67, "symmetry": "Au (∥ c)", "relative_intensity": 0, "raman_active": false, "kinetic_energy": "Cs 64%, O 22%"}, {"frequency_cm-1": 116, "symmetry": "Eg", "relative_intensity": null, "raman_active": true, "kinetic_energy": "O 88%", "motion": "turns SO₄ groups"}, {"frequency_cm-1": 157, "symmetry": "Eu (⊥ c)", "relative_intensity": 0, "raman_active": false, "kinetic_energy": "O 92%", "motion": "turns SO₄ groups"}, {"frequency_cm-1": 177, "symmetry": "Eg", "relative_intensity": null, "raman_active": true, "kinetic_energy": "O 83%, S 17%", "motion": "shifts SO₄ groups"}, {"frequency_cm-1": 190, "symmetry": "Ag", "relative_intensity": null, "raman_active": true, "kinetic_energy": "O 74%, S 26%", "motion": "shifts SO₄ groups"}, {"frequency_cm-1": 232, "symmetry": "Au (∥ c)", "relative_intensity": 0, "raman_active": false, "kinetic_energy": "O 80%, V 19%", "motion": "turns SO₄ groups"}, {"frequency_cm-1": 303, "symmetry": "Eu (⊥ c)", "relative_intensity": 23, "raman_active": false, "kinetic_energy": "V 65%, O 32%"}, {"frequency_cm-1": 313, "symmetry": "Ag", "relative_intensity": null, "raman_active": true, "kinetic_energy": "O 89%", "motion": "turns SO₄ groups"}, {"frequency_cm-1": 412, "symmetry": "Au (∥ c)", "relative_intensity": 4, "raman_active": false, "kinetic_energy": "V 62%, O 32%", "motion": "stretches V–O"}, {"frequency_cm-1": 454, "symmetry": "Eu (⊥ c)", "relative_intensity": 4, "raman_active": false, "kinetic_energy": "O 93%", "motion": "bends SO₄ groups"}, {"frequency_cm-1": 460, "symmetry": "Eg", "relative_intensity": null, "raman_active": true, "kinetic_energy": "O 99%", "motion": "bends SO₄ groups"}, {"frequency_cm-1": 575, "symmetry": "Au (∥ c)", "relative_intensity": 3, "raman_active": false, "kinetic_energy": "O 78%, S 22%", "motion": "bends SO₄ groups"}, {"frequency_cm-1": 585, "symmetry": "Ag", "relative_intensity": null, "raman_active": true, "kinetic_energy": "O 82%, S 18%", "motion": "bends SO₄ groups"}, {"frequency_cm-1": 640, "symmetry": "Eg", "relative_intensity": null, "raman_active": true, "kinetic_energy": "O 72%, S 28%", "motion": "bends SO₄ groups"}, {"frequency_cm-1": 652, "symmetry": "Eu (⊥ c)", "relative_intensity": 5, "raman_active": false, "kinetic_energy": "O 68%, S 27%", "motion": "bends SO₄ groups"}, {"frequency_cm-1": 987, "symmetry": "Eg", "relative_intensity": null, "raman_active": true, "kinetic_energy": "O 58%, S 42%", "motion": "stretches S–O antisymmetrically"}, {"frequency_cm-1": 1017, "symmetry": "Au (∥ c)", "relative_intensity": 5, "raman_active": false, "kinetic_energy": "O 97%", "motion": "stretches S–O symmetrically"}, {"frequency_cm-1": 1025, "symmetry": "Eu (⊥ c)", "relative_intensity": 100, "raman_active": false, "kinetic_energy": "O 58%, S 41%", "motion": "stretches S–O antisymmetrically"}, {"frequency_cm-1": 1030, "symmetry": "Ag", "relative_intensity": null, "raman_active": true, "kinetic_energy": "O 100%", "motion": "stretches S–O symmetrically"}, {"frequency_cm-1": 1190, "symmetry": "Au (∥ c)", "relative_intensity": 31, "raman_active": false, "kinetic_energy": "O 57%, S 43%", "motion": "stretches S–O antisymmetrically"}, {"frequency_cm-1": 1270, "symmetry": "Ag", "relative_intensity": null, "raman_active": true, "kinetic_energy": "O 55%, S 45%", "motion": "stretches S–O antisymmetrically"}]}, "structure": {"cell": {"a": 4.898, "c": 8.845}, "sites": [["Cs", "1a", 0, 0, 0], ["V", "1b", 0, 0, 0.5], ["S", "2d", "1/3", "2/3", 0.3102], ["O", "2d", "1/3", "2/3", 0.1459], ["O", "6g", 0.0713, 0.3614, 0.3666]], "relaxed_in": "r²SCAN+U (U = 1 eV on V)", "starting_structure": "a calculated one from the Materials Project"}, "ground_state": {"method": "r²SCAN+U", "program": "dft", "energy_above_hull_meV_per_atom": 0, "magnetic_order": "ferromagnetic", "kind_of_order_is_decided_in_this_method": false}, "notes_on_the_results": {"notes": ["The Born charges, as means over directions and each element's atoms, are 1.38 for Cs, 3.88 for V, 4.15 for S and −1.70 for O. A line's dipole needn't follow from the mean Born charges, since their principal values run from −3.35 to −0.90 for O.", "The remaining notes are on the crystal's structure and ground state.", "The magnetic order is undecided, since the lowest states are too close to rank with confidence."]}, "run_times": {"this_property": ["r²SCAN+U finite-difference Γ-point phonons with their ground state (12 atoms, 75 k-points, spin-polarised): 1.7 min on 16 vCPUs (AMD EPYC).", "r²SCAN+U single point with Berry-phase polarisation (12 atoms, 144 k-points, spin-polarised): 17 s on 4 vCPUs (AMD EPYC).", "r²SCAN+U single point with Berry-phase polarisation, 12 runs (12 atoms, 144 k-points, spin-polarised): 17 to 24 s each on 16 vCPUs (AMD EPYC), summing to 4.2 min.", "HSE06 single point (12 atoms, 32 k-points, spin-polarised): 53 s on 16 vCPUs (AMD EPYC).", "HSE06 DFPT permittivity and Born charges with their ground state (12 atoms, 32 k-points, further k-points of its own for the field's response, spin-polarised): 87 s on 32 vCPUs (AMD EPYC).", "Together these used 2.6 vCPU-hours."]}}